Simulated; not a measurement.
{"formula": "CsI", "space_group": "Pm-3m", "property": "the elastic constants, and the bulk, shear and Young's moduli", "method": {"name": "small strains, starting from the crystal as relaxed in vdW-DF3-opt2", "program": "VASP 6.6.1", "run_in": "vdW-DF3-opt2", "as_run": ["VASP strained the relaxed crystal, in vdW-DF3-opt2."], "in_general": "The cell is strained slightly along each independent direction, its atoms are relaxed, and the elastic constants are read from the stresses, in the ground state's own method and magnetic order. The moduli are Hill's means for a dense polycrystal at 0 K. They say how a perfect crystal gives at first, and nothing of when it yields or breaks. Our DFT code, VASP or ABINIT gives the forces and stresses, and our own scripts fit the constants to them. Outside our DFT code they also relax the atoms, and they correct VASP's stress for its cutoff."}, "notes": ["VASP strained the relaxed crystal, in vdW-DF3-opt2."], "values": {"bulk_modulus_in_GPa": 14, "shear_modulus_in_GPa": 9, "Young's_modulus_in_GPa": 22}, "structure": {"cell": {"a": 4.512}, "sites": [["Cs", "1a", 0, 0, 0], ["I", "1b", 0.5, 0.5, 0.5]], "relaxed_in": "vdW-DF3-opt2", "starting_structure": "a measured one from the Crystallography Open Database"}, "notes_on_the_results": {"notes": ["Elastic constants in GPa (atoms relaxed under strains of about 1%): C₁₁ = 26.5, C₁₂ = 8.1, C₄₄ = 9.0.", "A polycrystal, by Hill's mean: bulk modulus 14.2 GPa, shear modulus 9.1 GPa, Young's modulus 22.4 GPa, Poisson's ratio 0.24."]}, "run_times": {"this_calculation": ["The learned potential PET-OMat, finite-difference Hessian to precondition DFT's relaxation, 2 runs (2 atoms): 1 s each on 4 vCPUs (AMD EPYC).", "VASP, vdW-DF3-opt2 relaxation in a fixed cell for the elastic constants, 2 runs (2 atoms, 256 k-points, 1 step): 19 s to 4.3 min each on 16 vCPUs (AMD EPYC).", "Together these used 74 vCPU-minutes."]}}